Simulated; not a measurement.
{"formula": "BeAl6O10", "space_group": "P2_1/c", "property": "relaxed structure and ground state", "method": {"name": "vdW-DF3-opt2", "program": "VASP 6.6.1", "in_general": "The crystal is relaxed with density functional theory in VASP, a plane-wave PAW code, using vdW-DF3-opt2, a nonlocal van der Waals functional, with spin. DFT starts from a learned potential's guess (PET-MAD or PET-OMat) where that lies near the starting structure, and from the starting structure too where the guess goes far. A few collinear magnetic orders are tried wherever a moment survives, and the relaxation keeps the starting symmetry unless such an order lowers it. All this is at 0 K, for perfectly ordered crystals, without zero-point energy, spin–orbit coupling or a Hubbard U. VASP gives the energies, forces and stresses, and our own optimiser moves the atoms and the cell, with the stress corrected for the finite cutoff."}, "values": {"volume_Å3_per_atom": 8.79, "density_g_per_cm3": 3.68, "formation_energy_eV_per_atom": -3.224, "band_gap_eV": 5.4, "least_direct_gap_eV": 5.4, "magnetic_order": "none"}, "structure": {"cell": {"a": 8.965, "b": 13.889, "c": 9.599, "beta": 90.02}, "sites": [["Be", "4e", 0.1555, 0.1444, 0.1256], ["Be", "4e", 0.3445, 0.6454, 0.3724], ["Al", "4e", 0.0581, 0.1492, 0.4592], ["Al", "4e", 0.1228, 0.6405, 0.5449], ["Al", "4e", 0.1295, 0.5411, 0.2799], ["Al", "4e", 0.1303, 0.7483, 0.294], ["Al", "4e", 0.1402, 0.5421, 0.807], ["Al", "4e", 0.1455, 0.1559, 0.7905], ["Al", "4e", 0.3538, 0.6554, 0.039], ["Al", "4e", 0.3651, 0.0397, 0.03], ["Al", "4e", 0.3658, 0.0426, 0.5583], ["Al", "4e", 0.3698, 0.2483, 0.0453], ["Al", "4e", 0.3766, 0.1403, 0.2948], ["Al", "4e", 0.4436, 0.6488, 0.7058], ["O", "4e", 0.0006, 0.0589, 0.8522], ["O", "4e", 0.005, 0.7433, 0.6308], ["O", "4e", 0.007, 0.0494, 0.3629], ["O", "4e", 0.0088, 0.6555, 0.8684], ["O", "4e", 0.0197, 0.6464, 0.3761], ["O", "4e", 0.2417, 0.6488, 0.7108], ["O", "4e", 0.2456, 0.056, 0.71], ["O", "4e", 0.2445, 0.15, 0.9707], ["O", "4e", 0.244, 0.2376, 0.2058], ["O", "4e", 0.2488, 0.5558, 0.447], ["O", "4e", 0.2482, 0.0536, 0.1995], ["O", "4e", 0.254, 0.651, 0.2184], ["O", "4e", 0.2555, 0.7382, 0.4545], ["O", "4e", 0.2585, 0.5521, 0.9609], ["O", "4e", 0.2599, 0.1498, 0.461], ["O", "4e", 0.48, 0.1483, 0.1278], ["O", "4e", 0.4921, 0.1535, 0.6196], ["O", "4e", 0.4938, 0.5493, 0.6087], ["O", "4e", 0.4951, 0.2431, 0.3827], ["O", "4e", 0.4977, 0.5591, 0.105]], "relaxed_in": "vdW-DF3-opt2", "starting_structure": "a measured one from the Crystallography Open Database", "before_relaxation": {"space_group": "P2_1/c", "cell": {"a": 8.924, "b": 13.812, "c": 9.548, "beta": 90.03}, "sites": [["Be", "4e", 0.1557, 0.1441, 0.1254], ["Be", "4e", 0.3444, 0.645, 0.3722], ["Al", "4e", 0.0586, 0.1494, 0.4588], ["Al", "4e", 0.1229, 0.6407, 0.5451], ["Al", "4e", 0.1289, 0.5412, 0.2797], ["Al", "4e", 0.1301, 0.7484, 0.2944], ["Al", "4e", 0.1405, 0.542, 0.8074], ["Al", "4e", 0.1456, 0.1559, 0.7904], ["Al", "4e", 0.3535, 0.6554, 0.0389], ["Al", "4e", 0.3653, 0.0397, 0.0301], ["Al", "4e", 0.3657, 0.0426, 0.5586], ["Al", "4e", 0.3702, 0.2484, 0.0456], ["Al", "4e", 0.3768, 0.1405, 0.2951], ["Al", "4e", 0.4433, 0.6489, 0.7055], ["O", "4e", 0.0005, 0.059, 0.852], ["O", "4e", 0.0046, 0.7432, 0.6312], ["O", "4e", 0.008, 0.0497, 0.3624], ["O", "4e", 0.0087, 0.6556, 0.8692], ["O", "4e", 0.02, 0.6464, 0.3767], ["O", "4e", 0.2416, 0.6487, 0.7108], ["O", "4e", 0.245, 0.0557, 0.7097], ["O", "4e", 0.2454, 0.1501, 0.9704], ["O", "4e", 0.2447, 0.2379, 0.206], ["O", "4e", 0.2482, 0.5555, 0.4472], ["O", "4e", 0.2492, 0.0535, 0.1999], ["O", "4e", 0.2531, 0.651, 0.2179], ["O", "4e", 0.2548, 0.7387, 0.4546], ["O", "4e", 0.259, 0.552, 0.961], ["O", "4e", 0.2604, 0.1498, 0.461], ["O", "4e", 0.4797, 0.1485, 0.1285], ["O", "4e", 0.4919, 0.1533, 0.6204], ["O", "4e", 0.4936, 0.5497, 0.608], ["O", "4e", 0.4957, 0.2431, 0.3832], ["O", "4e", 0.4972, 0.5592, 0.1052]]}}, "measured": ["The calculation began from the structure of COD 1531069 (Alimpiev et al., Journal of Crystal Growth, 2002)."], "notes_on_the_results": {"notes": ["Relaxed BeAl₆O₁₀: space group P2_1/c, 136 atoms in the primitive cell, 8.79 Å³ per atom, 3.68 g/cm³", "Neighbours: Be1 and Be2 have 4 O at 1.57 to 1.71 Å [BeO₄ tetrahedron, angles 97 to 122°]. Al1 and Al12 have 4 O at 1.73 to 1.82 Å [AlO₄ tetrahedron, angles 106 to 117°]. Al2, Al3, Al4, Al8, Al10 and Al11 have 6 O at 1.83 to 2.05 Å [AlO₆ octahedron, uneven bonds, angles 79 to 104°]. Al5, Al6, Al7 and Al9 have 6 O at 1.82 to 2.06 Å [AlO₆ octahedron, uneven bonds, angles 77 to 105°]. O1, O2, O4, O17, O19 and O20 have 4 Al at 1.76 to 2.06 Å. O3 and O18 have 3 Al at 1.73 to 1.85 Å. O5, O8, O9, O10, O11, O12, O13 and O16 have 1 Be at 1.57 to 1.71 Å and 3 Al at 1.86 to 2.05 Å. O6 and O15 have 4 Al at 1.81 to 2.00 Å. O7 and O14 have 3 Al at 1.82 to 1.88 Å. The shortest Be–Al distance is 2.51 Å and Al–Al 2.72 Å.", "Formation energy: −3.224 eV per atom, from hcp Be (space group P6_3/mmc), fcc Al (space group Fm-3m) and O₂ molecules.", "Magnetism: no moments survive from a start with parallel spins.", "Band gap (vdW-DF3-opt2): 5.40 eV, direct, at Γ."]}, "run_times": {"this_calculation": ["The learned potential PET-MAD, first guess at the structure, which DFT may not use (136 atoms): 37 s on 4 vCPUs (AMD EPYC).", "VASP, vdW-DF3-opt2 single point, 2 runs (136 atoms): 17 min (4 k-points, spin-polarised, light settings) and 38 min (24 k-points) on 32 vCPUs.", "The learned potential PET-OMat, finite-difference Hessian to precondition DFT's relaxation (136 atoms): 98 s on 4 vCPUs (AMD EPYC).", "VASP, vdW-DF3-opt2 relaxation (136 atoms, 4 k-points, 3 steps): 36 min on 32 vCPUs (AMD EPYC).", "VASP, vdW-DF3-opt2 single point with band energies (136 atoms, 8 k-points, bands at 49 k-points): 1.8 h on 32 vCPUs (AMD EPYC).", "Together these used 106 vCPU-hours."]}}